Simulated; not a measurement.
{"formula": "SrLaNi2Sn4", "space_group": "Amm2", "property": "electric field gradients and quadrupole couplings", "method": {"name": "r²SCAN", "program": "our DFT code", "known_error": "In our tests on 74 crystals, 83 quadrupole couplings of various elements lay typically 10% from the measured ones, and within 25% four times in five, though small ones can be far off."}, "notes": ["The gradients are for atoms at rest. Vzz is the tensor's principal value of largest size. A coupling is the size of eQVzz/h, for the isotope's tabulated quadrupole moment Q (Stone, IAEA, INDC(NDS)-0833, 2021). A site's number counts its element's sites in the structure's order.", "Spin–orbit coupling is left out, which can move the gradients at and beside Sn. In our tests it moved some heavy elements' by next to nothing, and Bi's in Bi₂Se₃ by over half."], "caution": "Some of these results are doubtful; see the notes after them.", "structure": {"cell": {"a": 4.537, "b": 4.553, "c": 18.528}, "sites": [["Sr", "2a", 0, 0, 0], ["La", "2b", 0.5, 0, 0.2209], ["Ni", "2a", 0, 0, 0.7889], ["Ni", "2b", 0.5, 0, 0.4253], ["Sn", "2a", 0, 0, 0.3589], ["Sn", "2a", 0, 0, 0.6553], ["Sn", "2b", 0.5, 0, 0.5616], ["Sn", "2b", 0.5, 0, 0.8578]], "relaxed_in": "r²SCAN", "starting_structure": "a calculated one from the Open Quantum Materials Database"}, "values": {"sites": {"Sr": {"Vzz_1e21_V_per_m2": 2.15, "asymmetry": 0.59, "isotope": "87Sr", "quadrupole_coupling_size_MHz": 15.9, "highest_NQR_line_MHz": 2.57}, "La": {"Vzz_1e21_V_per_m2": 4.7, "asymmetry": 0.71, "Vzz_axis": "along c (towards a neighbouring Ni)", "isotope": "139La", "quadrupole_coupling_size_MHz": 23.4, "highest_NQR_line_MHz": 4.75}, "Ni1": {"Vzz_1e21_V_per_m2": -2.04, "asymmetry": 0.58, "isotope": "61Ni", "quadrupole_coupling_size_MHz": 8.01, "highest_NQR_line_MHz": 4.22}, "Ni2": {"Vzz_1e21_V_per_m2": -1.89, "asymmetry": 0.34, "isotope": "61Ni", "quadrupole_coupling_size_MHz": 7.41, "highest_NQR_line_MHz": 3.78}, "Sn1": {"Vzz_1e21_V_per_m2": -14.1, "asymmetry": 0.38}, "Sn2": {"Vzz_1e21_V_per_m2": 9.12, "asymmetry": 0.11}, "Sn3": {"Vzz_1e21_V_per_m2": 9.11, "asymmetry": 0.12}, "Sn4": {"Vzz_1e21_V_per_m2": -14.0, "asymmetry": 0.12}}}, "ground_state": {"method": "r²SCAN", "program": "our DFT code", "energy_above_hull_meV_per_atom": 0, "magnetic_order": "none"}, "notes_on_the_results": {"notes": ["The gradient at Ni1 and Ni2 is less sure than the known error says. In our repeats of gradients over 0.3 × 10²¹ V/m² that passed our other checks, our DFT code's and VASP's sizes differed by over a quarter at 17 of 48 sites of Ni and 12 of 44 of Ir, against 4% of all others.", "At Sr, Ni1, Ni2, Sn1, Sn2, Sn3 and Sn4, a coarser mesh of k-points may change the gradient by up to a quarter, or by 0.04 × 10²¹ V/m² where it is small."]}, "run_times": {"this_property": ["Our DFT code, r²SCAN single point with electric field gradients, 2 runs (8 atoms): 31 s (1,008 k-points) and 46 s (1,944 k-points) on 16 vCPUs (AMD EPYC)."]}}